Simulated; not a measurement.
{"step": "Ir(Me-amd)(CO)2* → Ir(CO)2* + Me-amd*", "covered_by": "O*, 12 in the cell, or 7.4 a nm²", "abbreviations": {"Me-amd": "N,N'-dimethylacetamidinate, C4H9N2"}, "face": "Ir(111)", "about": "Part of a network of reactions for the thermal atomic layer deposition of Ir on itself. The slab was cut from the crystal at rev-vdW-DF2's lattice (a = 3.859 Å), and is 11.1 Å thick, with its lowest 67% of atoms held. In rev-vdW-DF2's tests of this slab with Cl, CO and an adatom, a finer k-mesh than the energies' moved an energy of adsorption by up to 0.02 eV (1.0%), a wider cell (where the site was the same) by 0.05 eV (2.3%), and more held layers by 0.06 eV (2.9%), where the percentages are of those energies' mean size.", "method": "Plane-wave PAW DFT in our DFT code. rev-vdW-DF2 made the structures and vibrations, from starts that learned potentials proposed, and r²SCAN+rVV10, optB88-vdW and RPBE are single points on those structures. optB88-vdW is close kin to rev-vdW-DF2, so their agreement shows little. RPBE has no dispersion, so it binds large fragments too weakly, to the slab and to each other. A star marks what is adsorbed. Energies are electronic, with no zero-point energy unless they say so. PET-MAD ran with D3 dispersion. The slab is Ir150, with its lowest 100 atoms held, in a cell of 1.61 nm² by 30 Å, with a dipole correction. Its k-mesh is 2×2 shifted for structures and 3×3 shifted for energies, which are extrapolated from a Gaussian smearing of 0.2 eV. Each energy had a search for lower electronic states. rev-vdW-DF2's also tested for a magnet, and the other methods have spin only where it found one. In a bond or a structure the slab's atoms are marked (s) and the layer's (l), and z is from the slab's highest atom under the layer alone. Atoms count as bonded within 1.22 times the sum of their covalent radii plus 0.1 Å, and hollows of different stacking aren't told apart. Wavenumbers are with the slab held still, so by the reduced mass the stretch of a bond to one of its atoms is too low, by up to about half where that atom is much the lighter. The layer is held still too, so the stretch of a heavy atom's bond to one of its light atoms can be several times too low. The layer's copies are spectators, and whatever the equation names is added to them. Every structure has that same count, which stay whole on the slab but are arranged anew, and its energy is taken against the layer alone, as its own search arranged it, which needn't be the lowest way. What is added can squeeze the spectators into the rest of a small cell, which can cost more than on a wide face at this coverage. Only a metal atom that is added, bare or in a complex, may bond to spectators, and not if one of its ligands is their like. Any other bond to one counts as another species, and so as another step. Whether such a layer would form, or last at a process's temperature, isn't tested here. Each reactant and product is at its lowest found, in a cell of its own with the whole layer. But Ir(Me-amd)(CO)2* was sought by landing the free molecule, so a lower form may lie behind a barrier. A path may pass through such a form, and the values still count from the given one.", "the_layer_alone_in_rev-vdW-DF2": {"copies_by_their_bonds": {"O to 3 Ir": 12}}, "search": "The learned potential PET-MAD began 32 scans, tried tops in 80 further arrangements of the spectators, and refined the lowest. DFT tried 3 of its lowest paths, and a lower one may exist. Moves between sites, of the spectators too, are taken to be faster than the step.", "known_errors": ["Against 15 barriers of small molecules on Ru, Rh, Ir and NiAl, derived from measurements (three are those of functionals that match molecular beams, one of them RPBE), the mean absolute error was 0.41 eV (46% of the mean size) in rev-vdW-DF2, 0.50 (55%) in r²SCAN+rVV10, 0.35 (39%) in optB88-vdW and 0.16 (18%) in RPBE. On average rev-vdW-DF2 put the 7 from the gas 0.56 eV (77%) too low, the 5 splittings on the surface 0.29 eV (31%) too low and the 3 recombinations 0.28 eV (22%) too high. In rev-vdW-DF2, 29 differences between them of over 0.2 eV (0.87 on average) were 58% off, and 86% had the right sign. So rev-vdW-DF2 missed our pass mark (0.2 eV and 25%, with differences under 50% off and 85% right in sign). RPBE met it. Trends between faces are barely tested. No measured case had a halogen, a precursor or a large ligand, or was on Mo or a silicide.", "In all 26 whole reactions that were checked against tabulated enthalpies (of metal halides, carbonyls and RuO₄), all four methods put the way from the gaseous precursor to the film too far uphill, by a mean 1.6 to 1.9 eV a molecule (47% to 57% of the mean size). Their spread doesn't show this error, and how it's shared among the steps is unknown.", "That check is of clean faces. Among spectators only two values were checked, water's binding among O on Ru and CO's barrier to burning among O on Rh (with 0.44 of a layer, against the measured 0.5), and the mean absolute error was 0.18 eV (20% of the mean size) in rev-vdW-DF2, 0.33 (37%) in r²SCAN+rVV10, 0.18 (21%) in optB88-vdW and 0.27 (30%) in RPBE. These are too few for a pass.", "A lower arrangement may exist. A fragment that is no step's reactant has seldom had such a start.", "Of 161 random states and tops on covered faces, a search twice as long from another seed found one lower by over 0.1 eV for 29 (18%), by 1.12 eV at most, and only a higher one for 25. It found one for 1 of the 2 that had none.", "In 14 random cases with no spin in the narrower cells, VASP's r²SCAN+rVV10 gave the saddles' heights over their two ends within 0.008 eV of this program's on average (1.0% of their mean size), and 0.04 eV at worst."], "outcome": "The top is a saddle that was converged on DFT's forces, with a negative curvature along its mode. DFT relaxations from its two sides gave the structures before and after it. Those could stop at 0.05 eV/Å, so either may be a shelf and no true minimum. It's the highest point of a path of several stages, not all of which DFT followed. The reactants are still whole on both sides of this saddle, so it only changes how they're bound. A further search went on from there towards the products, and its top lies 0.28 eV lower in rev-vdW-DF2.", "top_above_the_reactants_eV": {"covered": {"rev-vdW-DF2": 0.96, "r²SCAN+rVV10": 1.02, "optB88-vdW": 0.92}, "clean": {"rev-vdW-DF2": 0.31, "r²SCAN+rVV10": 0.24, "optB88-vdW": 0.33, "RPBE": 0.81}}, "top_above_the_free_molecule_eV": {"covered": {"rev-vdW-DF2": -1.31, "r²SCAN+rVV10": -1.98, "optB88-vdW": -1.33, "RPBE": 1.3, "range": "3.28 eV, 222% of their mean size (0.67 eV without RPBE)", "signs": "differ, but only by RPBE's"}, "clean": {"rev-vdW-DF2": -3.08, "r²SCAN+rVV10": -3.71, "optB88-vdW": -3.03, "RPBE": -0.65}}, "rise_of_the_top_from_the_clean_face_eV": {"rev-vdW-DF2": 1.77, "r²SCAN+rVV10": 1.73, "optB88-vdW": 1.7, "RPBE": 1.95, "range": "0.25 eV, 14% of their mean size (0.07 eV without RPBE)", "signs": "agree"}, "entrance": "PET-MAD pressed the molecule through the layer onto the slab and lifted it off in several ways, and DFT relaxed only the highest point of the lowest one or two, with the height of its centre held and springs that keep its bonds from stretching far, which can raise it. A point whose layer then moved by over 0.8 Å is passed over, so the easiest way in may be lower. It lay 3.4 Å from the slab, and at -1.25 eV against the free molecule in rev-vdW-DF2. So no clear barrier over the gas was seen, but the potential may hide one further in. In rev-vdW-DF2 it takes 0.6 eV/Å to hold it there, so it's on a steep slope, and the top lies elsewhere.", "rates": {"about": "By transition-state theory, at kT/h over the highest in free energy of the top and the two sides, with no tunnelling, diffusion or count of equivalent paths. Where two fragments meet, a constant is per site, and is to be multiplied by both coverages. The adsorbate's atoms vibrate harmonically on a rigid slab, with imaginary modes and those under 50 cm⁻¹ raised to that, which understates the entropy of what is loosely bound. They leave out the layer's own vibrations and the entropy of its arrangements. The products apart have no energy here, so no rise to them is counted.", "°C": [200, 300, 400], "forward": {"rev-vdW-DF2_zero_point_change_to_the_top_eV": -0.02, "rev-vdW-DF2_prefactor_over_the_top_at_300_°C_per_s": "5.4e+13", "log10_rate_constant_per_s": {"rev-vdW-DF2": [3.7, 5.5, 6.8], "r²SCAN+rVV10": [3.0, 4.9, 6.3], "optB88-vdW": [4.1, 5.8, 7.1], "RPBE": [7.3, 8.5, 9.3], "range": [4.3, 3.6, 3.0], "range_without_RPBE": [1.1, 0.9, 0.8]}}, "from_the_gas": {"about": "Of an ideal gas that is trapped at every collision, and then either leaves or takes this step, on 15 sites a nm². It assumes a free way to where the path begins, which may be a ready hole in the layer, so the real chance may be orders of magnitude lower.", "collisions_per_site_and_s_at_10_Pa": [4400.0, 4000.0, 3700.0], "log10_chance_per_collision_if_the_way_in_is_free": {"rev-vdW-DF2": [0.0, 0.0, -0.1], "r²SCAN+rVV10": [0.0, 0.0, 0.0], "optB88-vdW": [0.0, 0.0, 0.0], "RPBE": [-23.3, -20.7, -18.8], "range": [23.3, 20.7, 18.8], "range_without_RPBE": [0.0, 0.0, 0.1]}}}, "in_rev-vdW-DF2": {"apart": {"Ir(Me-amd)(CO)2*": "Ir to 1 Ir; N to 1 Ir (×2); C to 1 Ir"}, "along_the_path": {"before": {"eV_against_the_top_on_the_structures_mesh": -0.96, "parting_Ir1–N6_Å": 2.09, "bonded": "Ir to 1 Ir; N to 1 Ir (×2); C to 1 Ir"}, "top": {"eV_against_the_top_on_the_structures_mesh": 0.0, "parting_Ir1–N6_Å": 2.15, "bonded": "Ir to 1 Ir; N to 1 Ir (×2)"}, "after": {"eV_against_the_top_on_the_structures_mesh": -0.12, "parting_Ir1–N6_Å": 2.19, "bonded": "Ir to 2 Ir; N to 1 Ir (×2)"}}, "at_the_top": {"bonds_to_the_slab_Å": {"Ir1–Ir(s)": [2.72], "N6–Ir(s)": [2.13], "N12–Ir(s)": [2.1]}, "own_bonds_Å": {"Ir1–N6": 2.15, "C2–N6": 1.48, "Ir1–C7": 2.32, "N6–C7": 1.41, "C7–C8": 1.51, "C7–N12": 1.35, "N12–C13": 1.47, "Ir1–C17": 1.86, "C17–O18": 1.16, "Ir1–C19": 1.87, "C19–O20": 1.15}, "bader_charge_e": 0.18, "bader_charges_e": {"Ir1": 0.56, "C2": 0.29, "N6": -0.99, "C7": 0.8, "C8": 0.03, "N12": -1.01, "C13": 0.3, "C17": 0.96, "O18": -1.08, "C19": 0.98, "O20": -1.08}, "work_function_eV": {"the_layer_alone": 6.26, "with_it": 5.14}, "wavenumbers_cm-1": "96i 26 44 62 67 85 97 110 119 123 145 218 229 247 259 280 325 374 406 409 433 447 474 492 508 521 547 563 610 773 927 989 1009 1076 1089 1093 1097 1124 1267 1343 1357 1396 1397 1417 1425 1436 1439 1454 1456 1985 2033 2935 2945 2960 3013 3019 3027 3037 3050 3080", "to_the_nearest_spectators_Å": ["H5–O(l) 2.49", "H16–O(l) 2.63", "H4–O(l) 2.65"], "structure_Å": "Ir1 0.00 0.00 2.51; C2 3.06 0.40 2.82; H3 2.82 0.41 3.89; H4 4.08 -0.01 2.67; H5 3.03 1.43 2.45; N6 2.07 -0.41 2.07; C7 1.67 -1.60 2.70; C8 2.39 -2.05 3.95; H9 2.18 -3.11 4.15; H10 3.47 -1.95 3.78; H11 2.13 -1.47 4.84; N12 0.83 -2.42 2.04; C13 0.15 -3.44 2.85; H14 0.69 -4.40 2.80; H15 0.05 -3.12 3.90; H16 -0.86 -3.60 2.44; C17 0.23 1.35 3.77; O18 0.32 2.27 4.47; C19 -1.77 -0.22 3.07; O20 -2.79 -0.48 3.54; Ir(s) -0.60 -0.28 -0.13; Ir(s) 2.11 -0.25 -0.05; Ir(s) 0.71 -2.63 -0.04; O(l) 3.44 3.56 1.24; O(l) -1.91 -5.68 1.23; O(l) 6.07 -1.02 1.26"}}, "notes": ["The two faces' tops are bound in unlike ways, so their difference includes a change of path.", "In RPBE the reactant lies above the free molecule at this structure, so barriers and rates from that state mean little there."], "run_times": ["a search for a fragment's layers with the learned potential PET-MAD (179 atoms): 2,130 s on 16 vCPUs (AMD EPYC).", "anneals by molecular dynamics, and relaxations with a learned potential, and not DFT (162 atoms): 146 s on one shared H100.", "relaxations with a learned potential, and not DFT (162 atoms): 1 s on one shared H100.", "rev-vdW-DF2 relaxation of a slab in our DFT code, 4 runs (162 atoms): 179 to 242 s each on 16 vCPUs (AMD EPYC).", "a run of our DFT code that needed more memory, 3 runs (162 to 182 atoms): 199 to 470 s each on 16 vCPUs (AMD EPYC, Intel Xeon).", "rev-vdW-DF2 single point on a slab in our DFT code, with a search for lower electronic states, 3 runs (162 to 182 atoms): 794 to 1,369 s each on 32 vCPUs (AMD EPYC, Intel Xeon).", "a search for a fragment's poses with the learned potential PET-MAD (170 atoms): 3,272 s on 16 vCPUs (AMD EPYC).", "a search for a step's saddles with the learned potential PET-MAD, 3 runs (170 to 182 atoms): 4,184 to 4,401 s each on 16 vCPUs (AMD EPYC, Intel Xeon).", "a search for a fragment's poses among spectators with the learned potential PET-MAD (182 atoms): 1,852 s on 16 vCPUs (Intel Xeon).", "rev-vdW-DF2 search for a saddle and its ends in our DFT code, with the learned potential PET-MAD choosing the steps, 2 runs (182 atoms): 6,619 to 12,441 s each on 16 vCPUs (Intel Xeon).", "r²SCAN+rVV10 single point on a slab in our DFT code, with a search for lower electronic states, 2 runs (162 to 182 atoms): 582 to 2,754 s each on 16 vCPUs (AMD EPYC, Intel Xeon).", "optB88-vdW single point on a slab in our DFT code, with a search for lower electronic states, 2 runs (162 to 182 atoms): 315 to 346 s each on 16 vCPUs (AMD EPYC, Intel Xeon).", "RPBE single point on a slab in our DFT code, with a search for lower electronic states, 2 runs (162 to 182 atoms): 204 to 829 s each on 16 vCPUs (Intel Xeon).", "rev-vdW-DF2 single point on a slab in our DFT code, with a search for lower electronic states (162 atoms): 308 s on 16 vCPUs (Intel Xeon).", "rev-vdW-DF2 force constants of an adsorbate by finite differences in our DFT code, 4 runs (182 atoms): 2,255 to 5,784 s each on 16 vCPUs (Intel Xeon)."]}